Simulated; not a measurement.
{"formula": "HfRh4Zn2Al", "space_group": "P4/mmm", "property": "Bader charges", "method": {"name": "r²SCAN, with Bader's analysis of the density", "program": "our DFT code", "known_error": "In our tests on over 100 crystals, our DFT code's and VASP's mean charges of an element differed by 0.01 e in the median, and by about 0.3 e at most, in perchlorates, where our DFT code's match a calculation with all the electrons."}, "notes": ["Sites are numbered by element in the order of the structure's list, and are given only where an element's atoms differ by 0.05 e or more.", "A Bader charge is not an oxidation state: in a salt it's usually smaller, and in an alloy it also counts how the atoms share the space.", "Our own script averages the atoms' charges, and gives any maximum of the density on a bond between two like atoms of a non-metal or metalloid to those atoms.", "Electrons between the atoms, as in an electride, count as an atom's unless the density has a maximum there.", "The values leave out spin–orbit coupling."], "structure": {"cell": {"a": 4.291, "c": 6.147}, "sites": [["Hf", "1a", 0, 0, 0], ["Rh", "4i", 0, 0.5, 0.2623], ["Zn", "1b", 0, 0, 0.5], ["Zn", "1c", 0.5, 0.5, 0], ["Al", "1d", 0.5, 0.5, 0.5]], "relaxed_in": "r²SCAN", "starting_structure": "a calculated one from the Open Quantum Materials Database"}, "values": {"mean_charges_e": {"Hf": 1.74, "Rh": -1.1, "Zn": 0.36, "Al": 1.95}, "charges_of_unlike_sites_e": {"Zn1": 0.41, "Zn2": 0.32}, "mean_basin_volumes_Å3": {"Hf": 11.8, "Rh": 18.4, "Zn": 11.0, "Al": 5.8}}, "ground_state": {"method": "r²SCAN", "program": "our DFT code", "energy_above_hull_meV_per_atom": 0, "magnetic_order": "none"}, "run_times": {"this_property": ["Our DFT code, r²SCAN single point with Bader charges (8 atoms, 768 k-points): 25 s on 4 vCPUs (AMD EPYC)."]}}